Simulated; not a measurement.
{"formula": "Sr2MnSn2O8", "space_group": "C2/m", "property": "magnetocrystalline anisotropy and orbital moments", "method": {"name": "r²SCAN with spin–orbit coupling, in the projected form, by second variation", "program": "dft", "known_error": "On insulators with first-row d³ or high-spin d⁵ ions in our tests, it missed the measured anisotropy by up to 0.35 meV per magnetic atom. On eight of those in the DFT code, second variation missed by up to 0.13 meV, which was half of that crystal's measured value, and gave the wrong sign for one with a tiny anisotropy. r²SCAN has no unique form for spins that can tilt. On 60 random magnets with small cells, in the DFT code but with older PAW data and coarser k-meshes, the spin–orbit part in its multicollinear form, which we trust less, differed from the projected form's by a median of 21%, and had the other sign for 6. In the projected form, second variation came within 10% of self-consistent runs for 56 of the 58 of those that had both."}, "notes": ["Spin–orbit coupling is added to the collinear state by second variation. In r²SCAN the spin moments within atomic spheres are Mn ±2.57 μB. This calculation leaves out the U, so its moments and gap differ from the ground state's. Without spin–orbit coupling, and on a rough k-mesh, the gap is about 3.0 eV.", "The anisotropy is for 0 K, and includes the dipolar energy. We haven't tested the orbital moments against measurements.", "The remaining notes are on the crystal's structure and ground state.", "In our tests on oxides, the gap in r²SCAN with a U missed measured ones by 0.5 eV on average, and was about as often too wide as too narrow.", "r²SCAN+U can choose the wrong magnetic order, or give one to a crystal that really has none."], "caution": "Some of these results are doubtful; see the notes after them.", "values": {"anisotropy_constant_MJ_per_m3": 0.022, "anisotropy_energy_meV_per_magnetic_atom": 0.025, "easy_axis": "[0.89 0.03 1]", "hard_axis": "[−0.08 0.02 1]", "direction_is_clear_of_the_known_error": false, "orbital_moments_μB": {"spins along [0.89 0.03 1]": {"Mn": -0.014}, "spins along [−0.01 1 −0.04]": {"Mn": -0.015}}}, "structure": {"cell": {"a": 11.774, "b": 6.432, "c": 5.103, "beta": 109.74}, "sites": [["Sr", "4i", 0.2796, 0, 0.8483], ["Mn", "2a", 0, 0, 0], ["Sn", "4h", 0, 0.2589, 0.5], ["O", "4i", 0.094, 0, 0.3918], ["O", "4i", 0.3873, 0, 0.5127], ["O", "8j", 0.0976, 0.2068, 0.9085]], "relaxed_in": "r²SCAN+U (U = 1.7 eV on Mn)", "starting_structure": "a calculated one from the Open Quantum Materials Database"}, "ground_state": {"method": "r²SCAN+U", "program": "dft", "energy_above_hull_meV_per_atom": 26, "magnetic_order": "antiferromagnetic"}, "notes_on_the_results": {"notes": ["In the calculated order, spins are opposed in all of the Mn–Mn pairs at 5.10 Å and in all at 6.43 Å. The real crystal's pattern can be another.", "The easiest direction comes out as [0.89 0.03 1]. Spins along [−0.01 1 −0.04] cost 0.0255 meV per magnetic atom more, and along [−0.08 0.02 1], the hardest, 0.0972. The barrier between the first two is K = 0.0225 MJ/m³. K is less than semilocal functionals usually miss by in an insulator, so which direction is easier isn't settled. The order has less symmetry than the crystal, and this is for the domain whose spins are reversed by the shortest step along [1 −1 0] and kept by that along [110].", "In meV per magnetic atom, the energy along [−0.01 1 −0.04] less that along [0.89 0.03 1] is made of +0.0244 from spin–orbit coupling in second variation and +0.0011 from the dipolar fields between the atoms (without a sample's shape). Half the change in each element's spin–orbit energy is Sr −0.0022, Mn +0.0183, Sn +0.0063, O +0.0020. That splits what two elements cause together equally between them, and would add up to the first part if second order were exact.", "Orbital moments are means over a site's atoms, projected on orthogonalised (Löwdin) atomic orbitals, in second variation, and positive where parallel to the atom's spin.", "The dipolar part is summed over the spin density of the run without spin–orbit coupling. It leaves out each atom's field on itself, taking an atom to be all the points that lie nearest to it. With touching spheres as the atoms, it would be +0.0027 meV per magnetic atom, in place of +0.0011.", "In its projected form, r²SCAN sees the spin density only along the direction that is being tested, so a tilt of the spins away from that direction has no exchange field.", "The finest k-mesh has 240 points, with a smearing of 0.05 eV. The directions are compared by their free energies at that smearing. The PAW data and the cutoff, of 594 eV, are the defaults of the DFT code."]}, "run_times": {"this_property": ["r²SCAN single point (26 atoms, 30 k-points, spin-polarised): 58 s on 4 vCPUs (Intel Xeon).", "NumPy and SciPy, dipolar sum over the spin density: 31 s on 4 vCPUs (Intel Xeon).", "r²SCAN single point with force-theorem magnetic anisotropy, continued from the converged state, 2 runs (26 atoms, 30 k-points, spin-polarised): 4.0 min and 14 min (240-point k-mesh for the non-self-consistent bands) on 4 vCPUs (Intel Xeon).", "Together these used 79 vCPU-minutes."]}}